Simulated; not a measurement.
{"formula": "Nb2GeSiSb2", "space_group": "P-4m2", "property": "surface energy and work function", "of": {"face": "(1 0 1)", "terminations": ["Sb, with Ge at 0.39 Å beneath it as cut", "Sb, with Si at 0.39 Å beneath it as cut"]}, "method": {"name": "r²SCAN on a slab", "program": "dft", "known_error": "In our r²SCAN tests, work functions were 0.2 eV too low on average and up to 0.7 (37 faces of 16 crystals), and five elements' mean surface energies within 21% of measurement; compounds' are untested."}, "notes": ["The surface stress is rough: in our test on one face of a metal, it went from 0.8 to 1.9 N/m with the mesh and the thickness.", "The slab's two sides differ, so its energy and stress are their means, and any pair of numbers is in the order of the terminations.", "The slab is bare and stoichiometric. A learned potential (PET-OMat) chose its cut and starting positions, from which r²SCAN relaxed it, with its middle held. A reconstruction may have been missed, and no other thickness was tried.", "The values leave out spin–orbit coupling."], "structure": {"cell": {"a": 3.692, "c": 8.228}, "sites": [["Nb", "2g", 0, 0.5, 0.2422], ["Ge", "1a", 0, 0, 0], ["Si", "1b", 0.5, 0.5, 0], ["Sb", "2g", 0, 0.5, 0.6149]], "relaxed_in": "r²SCAN", "starting_structure": "a calculated one from the Open Quantum Materials Database", "slab": {"atoms": 30, "thickness_A": 16.8, "surface_cell": {"a": 3.69, "b": 9.02, "gamma": 90.0}}}, "values": {"mean_surface_energy_J_per_m2": 1.57, "work_function_eV": [4.77, 4.81], "mean_tensile_surface_stress_averaged_over_directions_N_per_m": 1.9, "outer_atoms_move_out_from_slab_middle_A": [{"Sb": 0.03}, {"Sb": 0.04}]}, "ground_state": {"method": "r²SCAN", "program": "dft", "energy_above_hull_meV_per_atom": 6, "magnetic_order": "none"}, "notes_on_the_results": {"notes": ["The cut breaks 12.0 Nb–Sb (2.86 Å), 6.0 Ge–Si (2.61 Å), 6.0 Sb–Sb (3.22 Å), 3.0 Nb–Ge (2.72 Å) and 3.0 Nb–Si (2.72 Å) bonds per nm², for the two new faces together.", "Another cut of this face gives 1.6 J/m², as the mean of its two sides."]}, "run_times": {"this_property": ["The learned potential PET-OMat, first guess at the structure, which DFT may not use (6 atoms): 9 s on 4 vCPUs (Intel Xeon).", "The learned potential PET-OMat, screening and relaxations of candidate slabs, 3 runs (at most 112 atoms): from 32 s (1 face) to 69 s (12 faces) on 16 vCPUs, summing to 2.6 min.", "r²SCAN relaxation in a fixed cell, 5 runs (cell with vacuum): from 16 s (12 atoms, 100 k-points, 4 steps) to 1.8 min (60 atoms, 20 k-points, 8 steps) on 16 vCPUs, summing to 3.9 min.", "r²SCAN single point, 4 runs: from 16 s to 40 s (both of those: 6 atoms, 1,800 k-points) on 4 vCPUs (AMD EPYC), summing to 1.8 min.", "r²SCAN single point, 6 runs: from 22 s (12 atoms, 960 k-points) to 3.3 min (60 atoms, 48 k-points, cell with vacuum) on 16 vCPUs, summing to 6.1 min.", "Together these used 3.5 vCPU-hours.", "These runs were for 5 cuts of its faces together."]}}